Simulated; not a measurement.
{"material": "amorphous Cu₆₀B₂₂W₁₈", "family": "amorphous metals", "design": {"base": "Cu", "second": "B", "second_percent": 22, "third": "W", "third_percent": 18, "fourth": null, "fourth_percent": 0}, "nominal_atomic_percent": {"B": 22.0, "Cu": 60.0, "W": 18.0}, "method": "One cell of this glass, which learned potentials quenched from the melt and DFT then relaxed. One cell's values scatter about the glass's. So fast a quench leaves more disorder than a real glass has, and the composition may really crystallise or unmix. VASP then calculated the cells in r²SCAN at one k-point, without spin. A cell counts as relaxed if no force is over 0.15 eV/Å. For the moduli, our DFT code relaxed the atoms of this cell further, to a tolerance of 0.01 eV/Å, in r²SCAN at one k-point, at VASP's volume and with spin treated as in VASP. No atom moved by more than 0.03 Å. Our DFT code then relaxed the atoms again under each of six strains, at ±1%. A cell gives no moduli if an atom then moves by over 0.15 Å. One k-point is coarse for a metal, so a finer mesh could move the moduli either way. The moduli are Voigt's averages, an upper bound. Neighbours are counted within the mean of their solid-angle shells (but within 0.4 Å of the sum of their covalent radii for a pair of B or P with B, Si, P or Ge), and their means are over the atoms. The mean bond length averages each kind of bond's median. The formation energy is from the elements' crystals and molecules, whose runs had their own cutoff and k-meshes, with no correction.", "check_against_measurements": {"summary": "Against measurements on amorphous metals, this method's mean error, and its root-mean-square error in a change, were: density 3% high and 9% (31 cases); Young's modulus 9% low and 17% (58 cases, and 2 with no value). Over amorphous materials of all sorts, they were 1% high and 2% for 50 bond lengths, and 1% high and 13% for 53 coordination numbers. No formation energy or thermal conductivity was compared. Magnetisations were compared almost only for alloys rich in Fe, Co and Ni. The spins start parallel, so a dilute alloy can keep a moment here and really be no ferromagnet, as Co₄₅Y₅₅ did, with 0.12 T. Moduli for which DFT relaxed the atoms under strain, as here, weren't compared with measurements. In those that were, a learned potential proposed how the atoms shift, which relaxes them less fully, and so gives stiffer values. So this record's method is probably further below measured moduli, on average, than that comparison shows.", "properties": {"density": {"bar": "missed, with an error in a change of 9%, against a bar of 5.5% and 80% for predicting no change", "least_change_taken_as_resolved": "10%"}, "Young's modulus": {"bar": "unchecked", "least_change_taken_as_resolved": "22%"}}}, "caution": "Some of these results are doubtful; see the notes after them.", "atoms_in_the_cell": {"B": 22, "Cu": 60, "W": 18}, "density_g_per_cm3": 10.745, "youngs_modulus_gpa": 126.207, "mean_coordination": 11.62, "mean_bond_length_angstrom": 2.503, "formation_energy_ev_per_atom": 0.182, "bulk_modulus_gpa": 181.559, "shear_modulus_gpa": 45.59, "failures": [], "structure_from_the_learned_potential": {"cubic_cell_side_angstrom": 10.437, "positions_angstrom": {"B": [[2.305, 8.638, 2.194], [8.848, 7.267, 9.586], [6.617, 6.986, 2.899], [4.372, 6.701, 9.04], [6.669, 8.724, 8.092], [3.347, 9.999, 7.215], [8.134, 8.752, 4.933], [4.857, 5.59, 7.839], [0.851, 2.126, 2.839], [9.25, 2.329, 8.073], [4.151, 2.844, 5.827], [5.598, 2.824, 9.609], [7.152, 10.278, 8.552], [0.866, 3.949, 3.064], [6.42, 8.39, 1.943], [3.858, 5.357, 1.636], [4.744, 0.204, 3.352], [7.458, 7.182, 4.41], [8.884, 10.127, 1.449], [5.471, 1.879, 6.466], [2.326, 5.249, 0.79], [3.037, 0.948, 0.59]], "Cu": [[3.962, 4.897, 6.027], [0.722, 2.145, 8.734], [0.645, 7.277, 1.643], [2.029, 5.709, 2.994], [8.566, 4.04, 1.76], [7.056, 4.429, 10.033], [9.8, 0.7, 6.973], [3.378, 8.95, 4.002], [4.742, 2.075, 0.965], [4.207, 4.7, 3.633], [3.29, 10.428, 9.211], [0.674, 7.181, 9.203], [8.854, 4.648, 5.527], [0.958, 1.548, 0.653], [2.706, 8.264, 8.225], [0.346, 9.934, 2.507], [9.938, 8.758, 0.235], [3.101, 2.358, 9.499], [8.962, 6.398, 7.435], [4.494, 8.444, 6.28], [10.042, 9.205, 5.618], [9.396, 3.095, 10.109], [4.994, 3.496, 7.717], [6.31, 1.066, 4.736], [7.533, 10.209, 6.335], [1.966, 9.213, 5.975], [1.563, 4.303, 9.596], [7.017, 7.708, 6.36], [1.75, 9.619, 0.458], [4.119, 7.092, 2.834], [2.852, 6.837, 5.227], [5.754, 0.492, 10.009], [4.764, 2.35, 3.336], [9.523, 5.356, 9.614], [5.317, 0.057, 7.473], [7.361, 5.182, 3.663], [0.191, 2.885, 6.317], [9.761, 2.938, 3.969], [0.424, 4.927, 7.559], [6.083, 3.575, 5.114], [5.426, 6.486, 4.821], [6.599, 5.298, 6.621], [9.292, 1.682, 1.806], [5.873, 4.226, 1.834], [4.942, 8.647, 9.274], [0.834, 9.86, 8.591], [2.44, 3.47, 7.312], [8.187, 2.295, 5.81], [0.821, 7.232, 6.719], [0.349, 4.758, 1.183], [8.38, 4.131, 7.825], [7.173, 2.297, 0.6], [9.387, 6.973, 5.148], [1.008, 7.929, 3.958], [7.363, 2.653, 3.23], [2.706, 5.899, 7.951], [0.925, 5.113, 5.171], [0.82, 0.786, 4.718], [1.905, 1.078, 7.014], [9.868, 5.641, 3.226]], "W": [[5.554, 6.705, 0.708], [3.801, 0.745, 5.342], [4.278, 4.617, 9.973], [7.076, 1.982, 8.215], [2.983, 7.24, 0.321], [8.682, 0.316, 3.964], [8.97, 0.591, 9.653], [2.635, 3.321, 1.82], [8.162, 6.437, 1.093], [2.326, 2.931, 4.538], [8.933, 8.842, 8.133], [6.675, 6.656, 8.787], [2.662, 0.702, 2.718], [8.64, 8.33, 2.774], [7.381, 8.869, 0.008], [4.364, 9.467, 1.382], [6.781, 0.256, 2.158], [6.069, 8.963, 4.041]]}}, "structure_relaxed_by_dft": {"cubic_cell_side_angstrom": 10.438, "positions_angstrom": {"B": [[2.33, 8.718, 2.148], [8.854, 7.287, 9.658], [6.654, 7.004, 2.923], [4.385, 6.697, 9.076], [6.688, 8.707, 8.141], [3.358, 9.972, 7.15], [8.134, 8.706, 4.935], [4.888, 5.668, 7.827], [0.876, 2.092, 2.834], [9.206, 2.311, 8.101], [4.078, 2.869, 5.88], [5.59, 2.813, 9.593], [7.219, 10.275, 8.527], [0.799, 3.876, 2.95], [6.448, 8.387, 1.95], [3.846, 5.387, 1.652], [4.762, 0.188, 3.398], [7.48, 7.127, 4.435], [8.866, 10.129, 1.422], [5.414, 1.885, 6.503], [2.348, 5.232, 0.786], [3.043, 0.908, 0.561]], "Cu": [[3.975, 4.946, 6.043], [0.698, 2.169, 8.711], [0.639, 7.31, 1.651], [1.999, 5.666, 3.012], [8.594, 4.007, 1.771], [7.053, 4.385, 10.031], [9.823, 0.735, 6.946], [3.336, 8.981, 3.997], [4.724, 2.058, 0.935], [4.171, 4.678, 3.625], [3.338, 0.02, 9.141], [0.69, 7.16, 9.276], [8.852, 4.655, 5.512], [0.961, 1.484, 0.597], [2.731, 8.278, 8.255], [0.372, 9.958, 2.445], [10.0, 8.83, 0.227], [3.058, 2.373, 9.511], [8.941, 6.378, 7.41], [4.456, 8.398, 6.197], [9.997, 9.213, 5.672], [9.444, 3.117, 10.126], [4.99, 3.546, 7.72], [6.315, 1.059, 4.791], [7.577, 10.176, 6.34], [1.915, 9.252, 5.968], [1.572, 4.321, 9.583], [7.022, 7.712, 6.386], [1.815, 9.591, 0.353], [4.064, 7.099, 2.889], [2.805, 6.848, 5.216], [5.778, 0.466, 9.983], [4.802, 2.34, 3.325], [9.454, 5.376, 9.616], [5.358, 10.392, 7.442], [7.343, 5.146, 3.654], [0.161, 2.938, 6.317], [9.761, 2.893, 3.963], [0.427, 4.97, 7.595], [5.999, 3.585, 5.126], [5.447, 6.449, 4.785], [6.614, 5.315, 6.619], [9.316, 1.643, 1.803], [5.849, 4.192, 1.798], [4.966, 8.637, 9.347], [0.84, 9.88, 8.524], [2.42, 3.527, 7.283], [8.187, 2.301, 5.776], [0.803, 7.291, 6.799], [0.34, 4.866, 1.132], [8.38, 4.12, 7.838], [7.181, 2.264, 0.601], [9.423, 6.975, 5.138], [0.976, 7.96, 3.934], [7.358, 2.663, 3.262], [2.733, 5.928, 7.955], [0.924, 5.17, 5.214], [0.799, 0.796, 4.688], [1.927, 1.132, 6.999], [9.882, 5.601, 3.242]], "W": [[5.546, 6.696, 0.747], [3.809, 0.747, 5.343], [4.269, 4.617, 9.982], [7.051, 1.971, 8.167], [3.004, 7.221, 0.346], [8.656, 0.262, 3.965], [8.972, 0.64, 9.639], [2.604, 3.303, 1.842], [8.134, 6.394, 1.154], [2.305, 2.967, 4.567], [8.95, 8.804, 8.166], [6.7, 6.623, 8.827], [2.689, 0.729, 2.699], [8.662, 8.315, 2.762], [7.435, 8.896, 0.042], [4.43, 9.465, 1.405], [6.767, 0.276, 2.188], [6.052, 8.934, 4.065]]}}, "notes_on_the_results": {"known_limit": "A later test found that the cells of amorphous Cu₆₀B₂₂W₁₈ have partly unmixed. On average, Cu is 75% of the atoms in a cell's richer half and 45% in the other, where a random mix would give about 68% and 52%. The means over the cells may therefore depend on their size, and needn't be a uniform film's."}, "run_times": ["tight r²SCAN relaxation in our DFT code, 6 runs (100 atoms): 26 to 334 s each on 16 vCPUs (AMD EPYC).", "r²SCAN relaxations in our DFT code at a strain of each sign, 21 runs (100 atoms): 39 to 140 s each on 16 vCPUs (AMD EPYC, Intel Xeon)."]}